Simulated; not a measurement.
{"formula": "Cs3Tl2NpCl9", "space_group": "P-3m1", "property": "magnetic ground state among collinear orders", "method": {"name": "r²SCAN+U (U = 1 eV on Np)", "program": "dft", "known_error": "Our tests don't give its error for the magnetic order of a compound of Np or Pu, and it can choose the wrong order, or give one to a crystal that really has none."}, "notes": ["The moments are spins alone, and a site's is that within a sphere whose radius is about 0.4 of its atom's shortest bond.", "The values with spin–orbit coupling rest on a further run, with no atom moved and the spins started along c. All the others leave it out. A small change in an actinide's spin doesn't show that the coupling matters little.", "The moments on neptunium are the spins alone, without the orbital moment, which opposes the spin and is usually as large or larger. The real moments on neptunium, and their order, may be quite different, or they may vanish.", "The nearest spins form triangles, whose three spins can't all be opposed. So a non-collinear order, which this search leaves out, may be lower."], "caution": "Some of these results are doubtful; see the notes after them.", "structure": {"cell": {"a": 8.275, "c": 10.026}, "sites": [["Cs", "1a", 0, 0, 0], ["Cs", "2d", "1/3", "2/3", 0.2618], ["Tl", "2d", "1/3", "2/3", 0.8283], ["Np", "1b", 0, 0, 0.5], ["Cl", "3e", 0.5, 0, 0], ["Cl", "6i", 0.1465, 0.8535, 0.6547]], "relaxed_in": "r²SCAN+U (U = 1 eV on Np)", "starting_structure": "a calculated one from the Alexandria database"}, "values": {"magnetic_order": "antiferromagnetic", "kind_of_order_is_decided_in_this_method": true, "net_moment_μB_per_formula_unit": 0.0, "site_moments_μB": {"Np": [2.89, -2.89]}, "with_spin_orbit": {"sizes_of_spin_moments_μB": {"Np": 2.75}}, "without_it_on_the_same_k_points": {"sizes_of_spin_moments_μB": {"Np": 2.89}}, "list_of_orders": [{"order": "the ground state's order (spins opposed in 2/3 of the Np–Np pairs at 8.28 Å and none at 10.03 Å)", "energy_meV_per_magnetic_atom": -0.7}, {"order": "spins opposed in 2/3 of the Np–Np pairs at 8.28 Å and all at 10.03 Å", "energy_meV_per_magnetic_atom": -0.5}, {"order": "spins opposed in none of the Np–Np pairs at 8.28 Å and all at 10.03 Å", "energy_meV_per_magnetic_atom": -0.3}, {"order": "parallel spins", "energy_meV_per_magnetic_atom": 0}]}, "ground_state": {"method": "r²SCAN+U", "program": "dft", "energy_above_hull_meV_per_atom": 49}, "notes_on_the_results": {"notes": ["By their coarse meshes of k-points, the list's energies can be several meV off.", "Spins are opposed in 2/3 of the Np–Np pairs at 8.28 Å and in none at 10.03 Å. The spins form alternating (100) layers, 7.2 Å apart. With its spins parallel, the net moment is 3.00 μB per formula unit, which counts the spin outside the spheres too. The spins lie 8.3 Å or more apart and hardly couple, so they would be paramagnetic at all but the lowest temperatures.", "This is the lowest state found from five collinear starts. The list's distances and energies, per Np, are from rougher runs with fewer k-points, on the structure relaxed from parallel spins. With the full k-points, and relaxed only where that promised a gain, this state lies 0.6 meV per Np below parallel spins. Relaxing this order promised next to no gain, so its structure is the one to which the parallel start relaxed. The list leaves out the state without moments, which lies at +2793.", "The electrons with a U may settle in several states, and this is the lowest that a search found in this cell. A run that starts from free atoms' orbitals, with high parallel spins, ends instead in another insulating state. That lies 12 meV per atom above the lowest state that a search of the orbitals finds, with both on a starting guess that a learned potential had relaxed and DFT hadn't."]}}